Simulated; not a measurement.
{"formula": "Cs2CdF5", "space_group": "P4/mmm", "property": "plasma frequency and Fermi velocity", "method": {"name": "r²SCAN", "program": "The DFT code and BoltzTraP2 26.3.1", "known_error": "In our tests on 28 metals, its plasma frequencies missed the measured ones by 13% in the median and were mostly too high, most of all in the magnets Fe and FeSn, at 1.7 and 2.6 times the measured."}, "notes": ["BoltzTraP2 interpolated the bands from 720 irreducible k-points. The sums over the Fermi surface are at 300 K, without spin–orbit coupling. The plasma frequency is Drude's, unscreened. All electrons are taken to have one mean free path λ, which isn't calculated. Correlations that make electrons heavier are left out.", "These are the figures of the magnetic order that is given, and can change much with that order.", "The remaining notes are on the crystal's structure and ground state.", "Without a U, r²SCAN can turn an insulating oxide or halide with moments into a metal.", "r²SCAN can give a metal moments that are too large, or that the real one lacks, and can choose the wrong order."], "caution": "The crystal's structure or ground state is in some doubt; see the notes after the results.", "structure": {"cell": {"a": 6.456, "c": 4.414}, "sites": [["Cs", "2e", 0, 0.5, 0.5], ["Cd", "1a", 0, 0, 0], ["F", "1b", 0, 0, 0.5], ["F", "4j", 0.228, 0.228, 0]], "relaxed_in": "r²SCAN", "starting_structure": "a calculated one from the Alexandria database"}, "values": {"plasma_frequency_eV": 0.69, "rms_fermi_velocity_1e5_m_per_s": 1.04, "resistivity_times_mean_free_path_1e-16_ohm_m2": 125, "lowest_plasma_frequency_eV": 0.45, "highest_plasma_frequency_eV": 1.0, "resistivity_times_mean_free_path_along_best_axis_1e-16_ohm_m2": 76.5, "resistivity_times_mean_free_path_along_worst_axis_1e-16_ohm_m2": 184, "spin_polarisation_of_current_percent": -100}, "ground_state": {"method": "r²SCAN", "program": "dft", "energy_above_hull_meV_per_atom": 33, "magnetic_order": "ferromagnetic", "kind_of_order_is_decided_in_this_method": false}, "notes_on_the_results": {"notes": ["The plasma frequency is 0.45 eV in the ab plane and 1.00 along c, with a root mean square of 0.69.", "The resistivity times λ is 184 × 10⁻¹⁶ Ω m² in the ab plane and 76.5 along c, with a harmonic mean of 125.", "The mean plasma frequency is 0.00 eV for the majority spin and 0.69 eV for the minority spin, which add in squares. In these sums the two spins have 0.00 and 0.38 states per eV and atom. With one relaxation time, the current's spin polarisation is 100%, in favour of the minority spin.", "The remaining notes are on the crystal's structure and ground state.", "The magnetic order is undecided, since the lowest states are too close to rank with confidence.", "The Cd ions lie on a symmetry axis and, by a rough count from the net moment, may have their d level partly filled. Uniform strains that split it led to no clearly lower state, but no run started from a Jahn–Teller distortion that alternates from ion to ion. So r²SCAN could have missed a gap that needs such a distortion, or an order of the orbitals or charges."]}, "run_times": {"this_property": ["r²SCAN single point with band energies, 7 runs (8 atoms, 512 k-points, spin-polarised): from 8 s (bands at 54 k-points) to 41 s (bands at 720 k-points) on 16 vCPUs, summing to 2.6 min.", "BoltzTraP2, band interpolation and Boltzmann transport, 4 runs (8 atoms, 3 bands): from 2 s (125 irreducible k-points) to 6 s (720 irreducible k-points) on 4 vCPUs (AMD EPYC), summing to 13 s.", "Together these used 42 vCPU-minutes."]}}